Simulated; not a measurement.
{"formula": "AlGeP", "space_group": "P3m1", "property": "point defect", "of": {"defect": "interstitial H"}, "method": {"name": "HSE06 supercell at one k-point, with the atoms held where r²SCAN left them after a search in PBEsol, and corrected for its size", "program": "VASP 6.6.1, with our DFT code for the band gap and the permittivities, our DFT code for the step to the valence-band top, and pydefect 0.10.1 for the correction", "known_error": "Hydrogen's levels were 0.09 eV from measured ones on average in eight semiconductors. Any check of this hybrid's levels against measurement, here or in the notes, used r²SCAN's step from the supercell's highest filled level to the valence-band top. None was repeated with the hybrid's own step, which is used here. That step is calculated in our DFT code, and is taken to be the same in VASP."}, "notes": ["Charges from +1 to −1 were calculated, in a supercell of 54 atoms whose images lie 11.8 Å apart. There, at one mean-value k-point, away from Γ, VASP relaxed 15 defect structures with PBEsol, and then, with r²SCAN, the best at each charge that the defect held. A relaxation stops, often at its first step in the second functional, once it is predicted to gain under 4 meV more in the first or 8 meV in the second, and that gain is counted. One that runs out of steps may have up to 50 meV left. The size correction (after Kumagai and Oba) uses a static permittivity of 11.3 to 11.4 by axis.", "Only its likeliest places were calculated, so a lower one may have been missed. Only the nearest neighbours are listed, so longer bonds may be left out."], "values": {"host_band_gap_eV": 1.29, "stable_charges": [1, -1], "transition_levels": [{"charges": "+1/-1", "above_valence_band_eV": 0.57, "below_conduction_band_eV": 0.72}]}, "structure": {"cell": {"a": 3.92, "c": 9.641}, "sites": [["Al", "1a", 0, 0, 0], ["Al", "1b", "1/3", "2/3", 0.3268], ["Ge", "1a", 0, 0, 0.7411], ["Ge", "1c", "2/3", "1/3", 0.6521], ["P", "1b", "1/3", "2/3", 0.0816], ["P", "1c", "2/3", "1/3", 0.4067]], "relaxed_in": "r²SCAN", "starting_structure": "a calculated one from the Alexandria database"}, "ground_state": {"method": "r²SCAN", "program": "our DFT code", "energy_above_hull_meV_per_atom": 63, "magnetic_order": "none"}, "notes_on_the_results": {"notes": ["VASP then ran HSE06 on two of the defect's structures and on the perfect cell, with the atoms held. Those are the states that were stable in r²SCAN or might become so, and the hybrid hasn't tested any other charge. The valence-band top is the perfect cell's highest level, moved by HSE06's own step from its k-point to the true top, and the gap of 1.3 eV is HSE06's by our DFT code. The step from the perfect cell's highest filled level to the valence-band top is 0.25 eV, by two HSE06 runs in our DFT code on r²SCAN's structures: the perfect supercell at its one k-point, and the crystal's own cell on a k-mesh. Having only one k-point shifts that level, usually downwards through the exact exchange, and counting the step from it cancels that error.", "As the Fermi level rises through the gap, the defect's charge goes from +1 to −1. (+1/−1) lies 0.57 eV above the valence-band top and 0.72 eV below the conduction-band bottom. It takes more than one electron at once (negative U), and there the charge 0 lies 0.53 eV higher by a hydrogen-like estimate.", "Counting from the valence-band top, the study from r²SCAN's energies, in the same gap, has (+1/−1) at 0.56 eV.", "At a charge of +1, it has 1 Ge at 1.58 Å and 1 Al at 1.71 Å. At a charge of −1, it has 2 Al at 1.95 Å.", "The remaining notes are on the crystal's structure and ground state.", "At its size, the gap in r²SCAN is typically 20 to 40% too narrow, by our tests, and can be under half the real one."]}, "run_times": {"this_property": ["Our DFT code, r²SCAN single point (6 atoms, 72 k-points): 6 s on 4 vCPUs (AMD EPYC).", "Our DFT code, HSE06 single point (6 atoms, 144 k-points): 27 s on 16 vCPUs (AMD EPYC).", "Our DFT code, r²SCAN single point with band energies (6 atoms, 144 k-points, bands at 4 k-points): 5 s on 4 vCPUs (AMD EPYC).", "Our DFT code, r²SCAN DFPT Γ-point phonons, permittivity and Born charges with their ground state (6 atoms, 243 k-points, 1,125-point k-mesh for the density and further k-points of its own for the field's response): 39 s on 16 vCPUs (AMD EPYC).", "pydefect, finite-size charge corrections, 17 runs: 2 to 3 s each on 4 vCPUs, summing to 36 s.", "Our DFT code, HSE06 single point of the perfect supercell for the step to the valence-band top (54 atoms, 1 k-point): 12 s on 16 vCPUs (Intel Xeon).", "Our DFT code, HSE06 single point with band edges for the step to the valence-band top (6 atoms, 192 k-points): 9 s on 16 vCPUs (Intel Xeon).", "Its runs, timed or not, include those on the perfect crystal, and the semilocal search for the defect's structures."]}}